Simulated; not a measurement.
{"subject": "2H-MoS₂ with Cl on 2.08% of the S sites (7.7×10²⁰ cm⁻³)", "series": ["Dopants on 2.08% of the S sites of 2H-MoS₂ (7.7×10²⁰ cm⁻³)", "Cl on S in 2H-MoS₂"], "host": {"name": "2H-MoS₂", "space_group": "P6_3/mmc", "conventional_vectors_ang": {"a": [3.173, 0.0, 0.0], "b": [-1.587, 2.748, 0.0], "c": [0.0, 0.0, 12.436]}, "about": "Its lattice was relaxed beforehand in our DFT code, with r²SCAN+rVV10. It's the bulk layered crystal, and not a monolayer. Where the cell has several layers, only one holds a dopant.", "conduction_edge_at": "0.53 of the way from Γ to K", "valence_edge_at": "Γ"}, "cell": {"about": "One neutral dopant in a periodic cell with the undoped lattice, so the dopants form an ordered array, all of them substitutional, with no pairs, clusters or compensating defects. It doesn't show whether so much can be dissolved, or how much of it would be active in a real sample. In particular, one neutral dopant can't form a negative DX centre by taking another's electron.", "formula": "Mo24S47Cl", "nearest_dopants_apart_ang": 11.0, "vectors_ang": [[0.0, 10.992, 0.0], [-9.52, 5.496, 0.0], [0.0, 0.0, 12.436]]}, "structure": {"method": "r²SCAN+rVV10 in VASP 6.6.1 (our patched build), on a k-mesh of 3×3×3, through Γ, with our own optimiser. PBEsol first relaxed 6 starts with no symmetry in a cell of 72 atoms: the dopant on its site, with its neighbours moved out or in, with a bond broken in either of two ways, and shaken. r²SCAN+rVV10 then relaxed the lowest few there, each with the symmetry that it nearly had, and the best once more with no symmetry and a bond stretched. A form with less symmetry is taken only if it's lower by about 0.03 eV. In r²SCAN+rVV10, a dopant whose valence differs from the replaced atom's began with a moment, and unless one is given lost it, or was lower without it. A hybrid's own relaxation, which wasn't run, might trap a carrier that this leaves free.", "site": "S site, beside 3 Mo", "point_group": "m", "keeps_the_site's_symmetry": false, "dopant's_move_ang": 0.23, "bonds_ang": ["Mo 2.486", "Mo 2.486", "Mo 2.736"], "moment_bohr_magnetons": 1.0, "the_replaced_atom's_bonds_ang": ["Mo 2.405", "Mo 2.405", "Mo 2.405"], "atoms_near_the_dopant_ang": ["Cl 0.000 0.000 0.000", "Mo 0.101 1.789 1.723", "Mo -1.499 -0.982 1.723", "Mo 1.757 -1.014 1.837", "S -1.492 2.707 0.186", "S -3.091 -0.061 0.186", "S 1.706 2.696 0.190", "S -1.481 -2.825 0.190", "S 0.113 -0.065 3.260", "S 3.277 -0.079 0.218", "S 1.707 -2.799 0.218", "S 0.109 1.772 -2.916", "S -1.480 -0.980 -2.916", "S 1.695 -0.979 -2.915", "Mo -3.055 1.764 1.753", "Mo 3.278 1.767 1.755", "Mo 0.109 -3.722 1.755"], "other_forms": [{"energy_over_it_eV": 0.05, "site": "S site, beside 3 Mo", "point_group": "3m", "keeps_the_site's_symmetry": true, "dopant's_move_ang": 0.12, "bonds_ang": ["Mo 2.519", "Mo 2.519", "Mo 2.519"], "moment_bohr_magnetons": 0.81}], "notes": ["Another site or form lies close, and the other methods might prefer it."]}, "lattice_strain": {"method": "r²SCAN+rVV10 in VASP 6.6.1 (our patched build): the doped cell's stress, less the undoped cell's and corrected for the plane waves' cutoff and the forces left on its atoms, over the host's stiffness. This is the strain that would free the cell, to first order, averaged over the dopant's orientations. It includes the free carriers' own effect. The bands below are at the undoped lattice, and the gap's further change is the undoped host's under this strain, in r²SCAN+rVV10.", "known_error": "Against measured lattices, for 17 dopants in Si, Ge, diamond, GaAs, GaSb and two oxides, the median error in the strain over the dopants' density was 0.25 Å³, or 9%, with every sign right, which passed our check. In those oxides, Nb's in SrTiO₃ was 1% too large, and Sn's in In₂O₃ 37% too small. It has no layered host.", "mean_linear_strain_percent": 0.083, "by_axis_percent": {"across c": 0.074, "along c": 0.101}, "linear_strain_over_the_dopants'_density_ang3": 1.08, "gap's_further_change_eV": 0.004}, "bands": {"method": "Each method is a self-consistent run in VASP 6.6.1 (our patched build) on the structure above, with a Gaussian smearing of 0.08 eV and no spin–orbit coupling. Our own script unfolds its orbitals by projecting them on the host's Bloch states. A doped cell's band edge is where most of the weight of the host's edge state has gone, so the dopant's own states may lie in the gap beyond it. Where the dopant splits degenerate states, an edge or valley is the mean of those that fold onto one k-point of the cell. Changes are from the same cell with no dopant, and an edge's own shift is against the mean potential at the cores of the host's atoms beyond the dopant's neighbours. A share on an atom is that of the weight within all the atoms' spheres. Carriers count as free where over half of their orbital (or 35%, if that gives a whole number of them) lies on the host's few states nearest the edge, or nearly all on its nearest dozen, and the edge itself holds some. Two filled orbitals that share one such state evenly count as one. The plane waves reach 330 eV, with the PAW files Cl_GW, Mo_sv and S_GW. Levels are from the doped cell's valence edge, and their ranges are over the k-points that were run. The dopant's own are the states with over a quarter of their weight on it, within the energies that were looked at.", "known_error": "Which of a dopant's carriers are bound, and its own levels, weren't checked against measurements, and one dopant in a cell can't be a mixture of charge states. Mo on 6.25% of In₂O₃'s In sites has no free electrons here in HSE06, though measured Mo-doped films have 2 to 5×10²⁰ cm⁻³. In our tests on F in ZnO and Al in Si, a cutoff of 620 eV with finer grids moved the meta-GGAs' change of gap, Fermi level and mass by at most 1%. For Al in 54 atoms of Si, a finer k-mesh moved HSE06's by 3%, 1% and under 1%. The array's shape matters. For 147 dopants in two shapes of cell, scaled to one concentration, r²SCAN's change of gap differed by a median of 0.012 eV (28% of it), and for one in ten by over 0.04 eV, or more than its own size. ", "HSE06, a screened hybrid": {"k_mesh": "2×2×2, shifted off Γ", "spin": "It was started with a moment, and the array's moments are all parallel. An edge's level is the two spins' mean.", "outcome": "It gives no free carriers.", "moment_bohr_magnetons": {"cell": 1.0, "in_the_dopant's_sphere": 0.07, "in_its_neighbours'": 0.94}, "undoped_gap_eV": 1.489, "gap_change_eV": -0.013, "conduction_edge": {"shift_eV": -0.032, "weight_kept_percent": 83, "on_the_dopant_percent": 1.1, "split_in_the_majority_spin_between": [{"shift_eV": -0.029, "weight_percent": 79}, {"shift_eV": 0.253, "weight_percent": 9}], "minority_spin_over_majority_eV": 0.008}, "valence_edge": {"shift_eV": -0.019, "weight_kept_percent": 98, "on_the_dopant_percent": 0.2, "minority_spin_over_majority_eV": 0.025}, "gap_between_the_cell's_filled_and_empty_bands_at_the_k_points_run_eV": 0.832, "next_valleys": [{"band": "conduction", "at": "K", "from_the_edge_when_undoped_eV": 0.001, "change_eV": 0.038}], "impurity_bands_in_the_gap": [{"spin": "majority", "mean_eV": 0.48, "range_eV": [0.38, 0.52], "filled_percent": 100, "on_the_dopant_percent": 10, "on_its_neighbours_percent": 61, "can_hold_electrons": 1}], "energies_looked_at_eV": [-1.2, 2.6], "notes": ["The cell's own gap is narrower than that between these edges, since other states lie between them."]}, "r²SCAN, a meta-GGA": {"k_mesh": "3×3×3, through Γ", "spin": "It was started with a moment, and the array's moments are all parallel. An edge's level is the two spins' mean.", "outcome": "It gives no free carriers.", "moment_bohr_magnetons": {"cell": 1.0, "in_the_dopant's_sphere": 0.07, "in_its_neighbours'": 0.84}, "undoped_gap_eV": 1.03, "gap_change_eV": -0.039, "conduction_edge": {"shift_eV": -0.055, "weight_kept_percent": 87, "on_the_dopant_percent": 1.5, "split_in_the_majority_spin_between": [{"shift_eV": -0.521, "weight_percent": 8}, {"shift_eV": -0.072, "weight_percent": 25}, {"shift_eV": -0.023, "weight_percent": 31}, {"shift_eV": 0.021, "weight_percent": 17}], "minority_spin_over_majority_eV": 0.053}, "valence_edge": {"shift_eV": -0.016, "weight_kept_percent": 98, "on_the_dopant_percent": 0.2, "minority_spin_over_majority_eV": 0.02}, "gap_between_the_cell's_filled_and_empty_bands_at_the_k_points_run_eV": 0.204, "next_valleys": [{"band": "conduction", "at": "K", "from_the_edge_when_undoped_eV": 0.064, "change_eV": 0.067}], "impurity_bands_in_the_gap": [{"spin": "majority", "mean_eV": 0.65, "range_eV": [0.52, 0.7], "filled_percent": 100, "on_the_dopant_percent": 10, "on_its_neighbours_percent": 62, "can_hold_electrons": 1}], "energies_looked_at_eV": [-1.2, 2.0], "notes": ["The cell's own gap is narrower than that between these edges, since other states lie between them."]}, "TASK, a meta-GGA made for band gaps": {"k_mesh": "3×3×3, through Γ", "spin": "It was started with a moment, and the array's moments are all parallel. An edge's level is the two spins' mean.", "outcome": "It gives no free carriers.", "moment_bohr_magnetons": {"cell": 1.0, "in_the_dopant's_sphere": 0.07, "in_its_neighbours'": 0.95}, "undoped_gap_eV": 1.226, "gap_change_eV": 0.002, "conduction_edge": {"shift_eV": -0.014, "weight_kept_percent": 78, "on_the_dopant_percent": 0.9, "minority_spin_over_majority_eV": -0.001}, "valence_edge": {"shift_eV": -0.016, "weight_kept_percent": 98, "on_the_dopant_percent": 0.2, "minority_spin_over_majority_eV": 0.024}, "gap_between_the_cell's_filled_and_empty_bands_at_the_k_points_run_eV": 0.228, "next_valleys": [{"band": "conduction", "at": "K", "from_the_edge_when_undoped_eV": -0.072, "change_eV": 0.006}], "impurity_bands_in_the_gap": [{"spin": "majority", "mean_eV": 0.74, "range_eV": [0.63, 0.79], "filled_percent": 100, "on_the_dopant_percent": 9, "on_its_neighbours_percent": 63, "can_hold_electrons": 1}], "energies_looked_at_eV": [-1.1, 2.2], "notes": ["The cell's own gap is narrower than that between these edges, since other states lie between them.", "In this method the undoped conduction band has another state 0.07 eV further into the gap than the edge that is followed, and so a narrower gap than is given."]}, "LAK, a meta-GGA made for gaps and bonding": {"k_mesh": "3×3×3, through Γ", "spin": "It was started with a moment, and the array's moments are all parallel. An edge's level is the two spins' mean.", "outcome": "It gives no free carriers.", "moment_bohr_magnetons": {"cell": 1.0, "in_the_dopant's_sphere": 0.07, "in_its_neighbours'": 0.96}, "undoped_gap_eV": 1.08, "gap_change_eV": -0.013, "conduction_edge": {"shift_eV": -0.031, "weight_kept_percent": 82, "on_the_dopant_percent": 1.1, "split_in_the_majority_spin_between": [{"shift_eV": -0.077, "weight_percent": 26}, {"shift_eV": -0.027, "weight_percent": 30}, {"shift_eV": 0.027, "weight_percent": 23}], "minority_spin_over_majority_eV": 0.01}, "valence_edge": {"shift_eV": -0.018, "weight_kept_percent": 98, "on_the_dopant_percent": 0.2, "minority_spin_over_majority_eV": 0.023}, "gap_between_the_cell's_filled_and_empty_bands_at_the_k_points_run_eV": 0.327, "next_valleys": [{"band": "conduction", "at": "K", "from_the_edge_when_undoped_eV": 0.039, "change_eV": 0.046}], "impurity_bands_in_the_gap": [{"spin": "majority", "mean_eV": 0.57, "range_eV": [0.46, 0.62], "filled_percent": 100, "on_the_dopant_percent": 9, "on_its_neighbours_percent": 63, "can_hold_electrons": 1}], "energies_looked_at_eV": [-1.2, 2.1], "notes": ["The cell's own gap is narrower than that between these edges, since other states lie between them."]}, "agreement": "The methods agree on the number of free carriers. At the undoped lattice the gap narrows in HSE06, r²SCAN and LAK, and changes by no more than 0.01 eV in TASK."}, "run_times": ["PBEsol relaxation of a doped cell in VASP, 6 runs (72 atoms): 401 to 1,626 s each on 8 vCPUs (AMD EPYC, Intel Xeon).", "r²SCAN+rVV10 relaxation of a doped cell in VASP, 3 runs (72 atoms): 752 to 4,618 s each on 32 vCPUs (AMD EPYC).", "r²SCAN bands of the doped cell in VASP (72 atoms): 2,163 s on 32 vCPUs (Intel Xeon).", "r²SCAN bands of the undoped cell in VASP (72 atoms): 577 s on 32 vCPUs (AMD EPYC).", "TASK bands of the doped cell in VASP (72 atoms): 1,165 s on 32 vCPUs (Intel Xeon).", "TASK bands of the undoped cell in VASP (72 atoms): 826 s on 32 vCPUs (AMD EPYC).", "LAK bands of the doped cell in VASP (72 atoms): 1,576 s on 32 vCPUs (AMD EPYC).", "LAK bands of the undoped cell in VASP (72 atoms): 583 s on 32 vCPUs (AMD EPYC).", "HSE06 bands of the doped cell in VASP (72 atoms): 16,044 s on 32 vCPUs (Intel Xeon).", "HSE06 bands of the undoped cell in VASP (72 atoms): 7,303 s on 32 vCPUs (AMD EPYC).", "r²SCAN+rVV10 stress of the doped cell in VASP (72 atoms): 2,269 s on 32 vCPUs (AMD EPYC).", "r²SCAN+rVV10 stress of the undoped cell in VASP (72 atoms): 716 s on 32 vCPUs (Intel Xeon)."]}